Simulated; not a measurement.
{"formula": "Ba2MgAs2", "space_group": "Cmc2_1", "property": "point defect", "of": {"defect": "Ba vacancy", "site": ["Ba", "4a", 0, 0.0422, 0]}, "method": {"name": "HSE06 supercell at one k-point, with the atoms held where r²SCAN+rVV10 left them after a search in PBEsol, and corrected for its size", "program": "VASP 6.6.1, with our DFT code for the band gap and the permittivities, and pydefect 0.10.1 for the correction", "known_error": "This sort of defect wasn't checked systematically, but donors' levels deeper than 0.1 eV were 0.3 eV from measured ones on average, and anion vacancies' 0.5 eV; it binds localised holes less deeply than our study in r²SCAN, by up to 2 eV in the widest gaps."}, "notes": ["Charges from +4 to −2 were calculated, in a supercell of 50 atoms whose images lie 12.1 Å apart. There, at one mean-value k-point, away from Γ, VASP relaxed 27 defect structures with PBEsol, and then, with r²SCAN+rVV10, the best at each charge that the defect held. A relaxation stops, often at its first step in the second functional, once it is predicted to gain under 4 meV more in the first or 8 meV in the second, and that gain is counted. One that runs out of steps may have up to 50 meV left. The size correction (after Kumagai and Oba) uses a static permittivity of 15.2 to 15.7 by axis. Of two sites it is on the one that is lowest at a charge of −2, by 0.26 eV in PBEsol. Its other charges were started only there, and on another site its levels may differ.", "Only the nearest neighbours are listed, so longer bonds may be left out.", "The remaining notes are on the crystal's structure and ground state.", "The gap in r²SCAN+rVV10 is typically 20 to 30% too narrow, by our tests."], "caution": "Some of these results are doubtful; see the notes after them.", "values": {"host_band_gap_eV": 1.46, "stable_charges": [2, -2], "further_charges_may_be_stable": true, "transition_levels": [{"charges": "+2/-2", "above_valence_band_eV": 0.27, "below_conduction_band_eV": 1.2}]}, "structure": {"cell": {"a": 4.58, "b": 17.3, "c": 8.138}, "sites": [["Ba", "4a", 0, 0.0422, 0], ["Ba", "4a", 0, 0.2037, 0.3275], ["Mg", "4a", 0, 0.4072, 0.1411], ["As", "4a", 0, 0.168, 0.7135], ["As", "4a", 0, 0.4437, 0.8031]], "relaxed_in": "r²SCAN+rVV10", "starting_structure": "a calculated one from the Open Quantum Materials Database"}, "ground_state": {"method": "r²SCAN+rVV10", "program": "our DFT code", "energy_above_hull_meV_per_atom": 0, "magnetic_order": "none"}, "notes_on_the_results": {"notes": ["VASP then ran HSE06 on five of the defect's structures and on the perfect cell, with the atoms held. Those are the states that were stable in r²SCAN or might become so, and the hybrid hasn't tested any other charge. The valence-band top is the perfect cell's highest level, moved by r²SCAN's step from its k-point to the true top, and the gap of 1.5 eV is HSE06's by our DFT code.", "As the Fermi level rises through the gap, the defect's charge goes from +2 to −2. (+2/−2) lies 0.27 eV above the valence-band top and 1.20 eV below the conduction-band bottom. It takes more than one electron at once (negative U), and there the charge +1 lies 0.59 eV higher, 0 lies 0.22 eV higher and −1 lies 0.09 eV higher.", "Counting from the valence-band top, the study from r²SCAN+rVV10's energies, in the same gap, has (+2/−1) unsettled at 0.20 eV; (−1/−2) at 0.24 eV. That study's energy at a charge of −1 isn't plain r²SCAN's, whose self-interaction tends to spread a carrier. The trapped hole's energy is taken from its orbital, as calculated in the same structure without that carrier. Not all of that study's levels are settled.", "At a charge of −2, its 5 nearest As (at first 3.19 to 3.37 Å away) move about 0.05 Å outwards, its 4 nearest Mg (at first 3.47 to 3.81 Å away) move about 0.25 Å inwards, and its nearest Ba (at first 3.86 Å away) moves about 0.5 Å inwards. At a charge of +2, one As atom nearby moves 2.6 Å, into the empty site, and then has 2 As at 2.55 Å.", "At a charge of 0 or above, the vacancy's holes can bond the anions around it in many ways. So further starting structures brought those anions together, or moved one towards the empty site. The most promising new structures, if any, were also relaxed in r²SCAN+rVV10, and count where it finds them clearly lower. A still lower one isn't ruled out. That near the valence-band top, and at so high a charge, (+2/−2) may not lie in the gap at all, given the error of the correction for the cell's size.", "Another form of this crystal is 2 meV per atom lower, so this one may be unstable to a distortion that this supercell can't hold."]}, "run_times": {"this_property": ["Our DFT code, r²SCAN single point, 2 runs (10 atoms): 12 s (36 k-points) and 25 s (144 k-points) on 4 vCPUs (AMD EPYC).", "Our DFT code, r²SCAN single point with band energies, 2 runs (10 atoms, 36 k-points): 18 s (bands at 17 k-points) and 36 s (bands at 62 k-points) on 4 vCPUs (AMD EPYC).", "Our DFT code, HSE06 single point with band energies (10 atoms, 48 k-points, bands at 2 k-points): 2.8 min on 16 vCPUs (AMD EPYC).", "Our DFT code, r²SCAN single point with band energies (10 atoms, 80 k-points, bands at 4 k-points): 18 s on 4 vCPUs (AMD EPYC).", "Our DFT code, r²SCAN DFPT Γ-point phonons, permittivity and Born charges with their ground state (10 atoms, 80 k-points, further k-points of its own for the field's response): 79 s on 16 vCPUs (AMD EPYC).", "pydefect, finite-size charge corrections, 37 runs: 2 to 4 s each on 4 vCPUs, summing to 94 s.", "Its runs, timed or not, include those on the perfect crystal, and the semilocal search for the defect's structures."]}}